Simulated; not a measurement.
{"formula": "AgPdSbO4", "space_group": "Imma", "property": "Mössbauer parameters", "of": {"nucleus": "121Sb"}, "method": {"name": "r²SCAN", "program": "dft", "known_error": "In our tests its isomer shifts missed 16 measured ones by 0.5 mm/s on average, and its quadrupole couplings missed 83 measured ones of various elements, three of them Sb's, by 10% in the median."}, "notes": ["The parameters are for atoms at rest. Velocities are for the γ ray of 37.13 keV. The coupling is eQVzz, for the ground level's tabulated quadrupole moment Q of −543 mb (Stone, IAEA, INDC(NDS)-0833, 2021).", "The isomer shift is against InSb, from the density at the nucleus by a straight line that is fitted to the measured shifts of 16 sites. In our tests that line put InSb itself at +0.47 mm/s, and not at zero. How well it ranks similar crystals hasn't been tested.", "Spin–orbit coupling is left out, which can move the gradients at and beside Sb. In our tests it moved some heavy elements' by next to nothing, and Bi's in Bi₂Se₃ by over half.", "The remaining notes are on the crystal's structure and ground state.", "r²SCAN puts Cu's and Ag's filled d levels too high, so such a compound's gap is typically 0.8 to 1.5 eV too narrow, and can close."], "values": {"sites": {"Sb": {"isomer_shift_mm_per_s": 6.81, "quadrupole_coupling_mm_per_s": 4.01, "Vzz_1e21_V_per_m2": -9.15, "asymmetry": 0.34, "Vzz_axis": "along b"}}}, "structure": {"cell": {"a": 5.742, "b": 6.08, "c": 10.88}, "sites": [["Ag", "4e", 0, 0.25, 0.6733], ["Pd", "4c", 0.25, 0.25, 0.25], ["Sb", "4a", 0, 0, 0], ["O", "8h", 0, 0.037, 0.1857], ["O", "8i", 0.2264, 0.25, 0.9849]], "relaxed_in": "r²SCAN", "starting_structure": "a calculated one from the Alexandria database"}, "ground_state": {"method": "r²SCAN", "program": "dft", "energy_above_hull_meV_per_atom": 100, "magnetic_order": "none"}, "notes_on_the_results": {"notes": ["By Löwdin's projections, Sb's valence shell holds 1.05 s and 1.77 p electrons, of which the p orbital along the axis of Vzz holds 0.60 electrons, and the two across it 0.59 each on average. These counts move charge from anions to cations, so they compare only between sites with like neighbours, and to about 0.03 electron. In our tests an imbalance of under 0.2 electron followed the gradient poorly. In a few test crystals an s electron was worth about −19 mm/s of shift, and a p electron +1."]}, "run_times": {"this_property": ["r²SCAN single point with electric field gradients (14 atoms, 200 k-points): 18 s on 4 vCPUs (AMD EPYC).", "r²SCAN single point (14 atoms, 200 k-points): 20 s on 4 vCPUs (AMD EPYC).", "Together these used 2.5 vCPU-minutes."]}}